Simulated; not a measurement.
{"formula": "NiCl2", "space_group": "R-3m", "property": "the formation energy and the cohesive energy", "method": {"name": "the RPA on formation and cohesion, starting from the crystal as relaxed in r²SCAN+U+rVV10 (U = 2.4 eV on Ni)", "program": "VASP 6.6.1", "as_run": ["VASP calculated the energy by the RPA, with exact exchange, on r²SCAN's orbitals, for the structure that r²SCAN+U+rVV10 relaxed, and moved no atom."], "by_quantity": ["formation energy: RPA; from ferromagnetic fcc Ni and Cl₂ molecules", "cohesive energy: RPA"], "in_general": "Exact exchange plus correlation in the random-phase approximation (RPA), on r²SCAN's orbitals, for the relaxed crystal, its elements and most free atoms, without vibrations. It takes metals and magnets. In our tests it missed 41 measured formation enthalpies by 0.05 eV per atom on average, and r²SCAN by 0.07. Twelve light insulators' cohesive energies were 0.1 to 0.4 eV per atom below the measurements in Goldzak et al. (2022). VASP gives the exchange and correlation energies. In a second check, our DFT code repeats them for the crystal and most elements, but no free atom. Our own scripts combine and extrapolate runs with several cutoffs, k-meshes, boxes and frozen cores.", "caveats": ["In our tests on six magnetic compounds with O, S or F and no f element, VASP's RPA missed the measured formation enthalpies by 0.05 eV per atom on average (r²SCAN by 0.08), and bound NiO 0.12 too weakly.", "The error is judged from the changes with the k-mesh and from tests against a second program. The cohesive energy's error also has an allowance for the free atoms, which is largest, and partly a guess, for an open d shell. Both errors leave out the RPA's own error.", "The RPA's orbitals, r²SCAN's and not PBEsol's, were chosen here partly because they matched measured energies and volumes slightly better, in tests that may have included this crystal."]}, "notes": ["In our tests on six magnetic compounds with O, S or F and no f element, VASP's RPA missed the measured formation enthalpies by 0.05 eV per atom on average (r²SCAN by 0.08), and bound NiO 0.12 too weakly. Our DFT code's RPA bound NiO and MnO 0.03 and 0.09 more weakly than VASP's did, so a formation energy's error allows 0.03 eV for each μB.", "The error is judged from the changes with the k-mesh and from tests against a second program. The cohesive energy's error also has an allowance for the free atoms, which is largest, and partly a guess, for an open d shell. Both errors leave out the RPA's own error. The calculations went as far as 108 k-points for NiCl₂."], "structure": {"cell": {"a": 3.467, "c": 17.231}, "sites": [["Ni", "3a", 0, 0, 0], ["Cl", "6c", 0, 0, 0.2562]], "relaxed_in": "r²SCAN+U+rVV10 (U = 2.4 eV on Ni)", "starting_structure": "a measured one from the Crystallography Open Database"}, "values": {"formation_energy_by_the_RPA_in_eV_per_atom": "-0.97 (from ferromagnetic fcc Ni and Cl₂ molecules)", "cohesive_energy_by_the_RPA_in_eV_per_atom": 3.17}, "notes_on_the_results": {"notes": ["VASP calculated the energy by the RPA, with exact exchange, on r²SCAN's orbitals, for the structure that r²SCAN+U+rVV10 relaxed, and moved no atom.", "Formation energy by the RPA: −0.97 ± 0.04 eV per atom, from ferromagnetic fcc Ni (space group Fm-3m) and Cl₂ molecules, whose energies were found beforehand. r²SCAN makes the moments of metallic Ni too large, so the magnetic part of its energy is the RPA's on PBEsol's orbitals, which in VASP changes the metal's energy by only 0.001 eV for each Ni atom. Solid Ni is as r²SCAN+rVV10 relaxed it.", "r²SCAN+U+rVV10 itself gives a formation energy of −1.039 eV per atom, from Ni's fitted energy and Cl₂'s fitted energy.", "Cohesive energy by the RPA: 3.17 ± 0.21 eV per atom, from free atoms, without zero-point motion. For comparison, it gives 4.3 ± 0.6 for ferromagnetic fcc Ni and 1.16 for Cl₂ molecules, in eV per atom.", "On the same structure as the RPA, exact exchange alone gives 2.1 eV per atom.", "NiCl₂ was run with spin, in the magnetic order that it was relaxed in, and r²SCAN's orbitals give it up to 1.6 μB on an atom."], "on_the_method": {"uncertainty_of_the_calculation": {"formation energy": "0.04 eV per atom", "cohesive energy": "0.21 eV per atom"}}}, "run_times": {"this_calculation": ["Choice of k-meshes: 1 s on 4 vCPUs (AMD EPYC).", "VASP, r²SCAN ground state, 2 runs (6 atoms, spin-polarised): 39 s (3×3×3 k-mesh) and 5.6 min (864 k-points) on 16 vCPUs.", "VASP, RPA@r²SCAN total energy with its ground state (6 atoms, 3×3×3 k-mesh, 460 eV cutoff, all bands, 307 eV response cutoff, spin-polarised): 2.0 h on 32 vCPUs (AMD EPYC).", "VASP, RPA@r²SCAN total energy at reduced cutoffs with its ground state, 3 runs (6 atoms, 380 eV cutoff, bands to 190 eV, 130 eV response cutoff, spin-polarised): from 5.7 min (3×3×3 k-mesh) to 36 min (108 k-points) on 32 vCPUs, summing to 52 min.", "Together these used 92 vCPU-hours."]}}